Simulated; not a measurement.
{"formula": "Cs2Sr2BiP", "space_group": "P4mm", "property": "relaxed structure and formation energy", "method": {"name": "r²SCAN+rVV10", "program": "dft"}, "notes": ["A learned potential took the relaxation's first steps, and DFT finished it. No distortion of lower symmetry was looked for, except any that an order of spins or orbitals brings, so the crystal may be unstable against one.", "The values with spin–orbit coupling rest on a further run, with no atom moved. All the others leave it out.", "The hull is built from a list of measured and predicted phases of these elements, in the same method. Most of those were relaxed by a learned potential and then loosely by DFT, which in a few left the potential's cell as it was.", "Without spin–orbit coupling, which lowers free atoms of Tl, Pb, Bi and Po, the cohesive energy is too high.", "A label such as Cs1 counts that element's sites, in the structure's order.", "Our list of phases has no other structure of this formula, so none was compared.", "Without spin–orbit coupling, the gap in r²SCAN+rVV10 of a compound of Pb, Bi or Po can be far wider than the real one, as it is in PbTe and Bi₂Te₃.", "With spin–orbit coupling a gap in r²SCAN+rVV10 is usually too narrow, so it needn't be nearer the real one than the gap without."], "values": {"formation_energy_eV_per_atom": -0.9, "energy_above_hull_meV_per_atom": 36, "cohesive_energy_eV_per_atom": 2.82, "band_gap_eV": 1.4, "gap_is_direct": true, "least_direct_gap_eV": 1.4, "density_g_per_cm3": 4.34, "volume_Å3_per_atom": 43.43, "magnetic_order": "none", "formation_energy_with_spin_orbit_eV_per_atom": -0.893, "band_gap_with_spin_orbit_eV": 1.03, "least_direct_gap_with_spin_orbit_eV": 1.03, "dimensions_of_bonding": 3, "is_polar": true, "nearest_neighbours_Å": {"Sr–P": 3.08, "Sr–Bi": 3.34, "Cs–Bi": 3.69, "Cs–P": 3.75}, "neighbours": {"Cs1": "1 Bi at 3.69 Å, 4 Sr at 4.07 Å, 4 P at 4.22 Å and 4 Cs at 4.44 Å", "Cs2": "1 P at 3.75 Å, 4 Bi at 4.20 Å, 4 Sr at 4.42 Å and 4 Cs at 4.44 Å", "Sr": "2 P at 3.08 Å, 2 Bi at 3.34 Å, 4 Sr at 3.90 Å and 2 Cs at 4.07 Å", "Bi": "4 Sr at 3.34 Å and 5 Cs (1 at 3.69 and 4 at 4.20 Å) [1 more Cs at 4.88 Å]", "P": "4 Sr at 3.08 Å and 5 Cs (1 at 3.75 and 4 at 4.22 Å)"}, "lowest_mixture_of_other_formulas": [{"formula": "Sr3P2", "space_group": "I-42d", "share_of_atoms": 0.417, "formation_energy_eV_per_atom": -1.271, "structure_is_from": "the Materials Project"}, {"formula": "Cs3Bi", "space_group": "Fm-3m", "share_of_atoms": 0.333, "formation_energy_eV_per_atom": -0.538, "structure_is_from": "the Materials Project"}, {"formula": "CsSrBi", "space_group": "P4/nmm", "share_of_atoms": 0.25, "formation_energy_eV_per_atom": -0.908, "structure_is_from": "OQMD"}], "energy_above_that_mixture_meV_per_atom": 36}, "structure": {"cell": {"a": 5.513, "c": 8.573}, "sites": [["Cs", "1a", 0, 0, 0], ["Cs", "1b", 0.5, 0.5, 0.2484], ["Sr", "2c", 0.5, 0, 0.6511], ["Bi", "1a", 0, 0, 0.4305], ["P", "1b", 0.5, 0.5, 0.8115]], "relaxed_in": "r²SCAN+rVV10", "before_relaxation": {"source": "a calculated one from the Open Quantum Materials Database", "space_group": "P4mm", "cell": {"a": 5.585, "c": 8.736}, "sites": [["Cs", "1a", 0, 0, 0], ["Cs", "1b", 0.5, 0.5, 0.2485], ["Sr", "2c", 0.5, 0, 0.6504], ["Bi", "1a", 0, 0, 0.4282], ["P", "1b", 0.5, 0.5, 0.8055]]}}, "notes_on_the_results": {"notes": ["The formation energy is relative to bcc Cs, fcc Sr (ferromagnetic in r²SCAN+rVV10, unlike the real metal; the moments lower that metal by about 8 meV per Sr atom), rhombohedral Bi and black P (measured enthalpies usually start from red P or else from white P, which lies higher).", "No moments survive from a start with parallel spins.", "The band gap is direct, at Γ."], "on_the_method": {"known_error": "On compounds with a large volume per atom in our tests, it missed measured formation enthalpies by 0.06 eV per atom and volumes by 1.7% on average. Its competing phases and elements may have used any of our builds. Put on one zero, their energies agreed within 0.13 meV per atom in nine of ten, but about one magnetic run in fifty ended in another state."}}, "run_times": {"relaxation_and_ground_state": ["The learned potential PET-MAD, first guess at the structure, which DFT may not use (6 atoms): 10 s on 4 vCPUs (AMD EPYC).", "r²SCAN+rVV10 single point, 2 runs (6 atoms, 36 k-points): 8 s and 15 s (spin-polarised) on 4 vCPUs (Intel Xeon).", "r²SCAN+rVV10 relaxation, 2 runs (6 atoms): 15 s (150 k-points, 2 steps) and 16 s (36 k-points, 6 steps) on 4 vCPUs (Intel Xeon).", "r²SCAN+rVV10 single point with band energies, 2 runs (6 atoms, 36 k-points): 9 s (bands at 3 k-points) and 16 s (bands at 43 k-points) on 4 vCPUs (Intel Xeon).", "r²SCAN+rVV10+SOC single point with band energies (6 atoms, 36 k-points, bands at 9 k-points): 22 s on 4 vCPUs (Intel Xeon).", "r²SCAN+rVV10+SOC single point with band energies (6 atoms, 36 k-points, with a search for the band edges over many further k-points): 4 s on 16 vCPUs (AMD EPYC).", "Together these used 8.5 vCPU-minutes."]}}